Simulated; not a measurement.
{"formula": "CsRb3Cu2As2", "space_group": "Pm", "property": "relaxed structure and formation energy", "method": {"name": "r²SCAN+rVV10", "program": "dft"}, "notes": ["The hull is built from a list of measured and predicted phases of these elements, in the same method. Most of those were relaxed by a learned potential and then loosely by DFT, which in a few left the potential's cell as it was.", "In our tests the cohesive energies of 22 transition metals missed by 0.4 eV per atom on average, and a compound carries its elements' errors in proportion.", "A label such as Rb1 counts that element's sites, in the structure's order.", "The formation energy is relative to bcc Cs, bcc Rb, fcc Cu and grey As.", "Our list of phases has no other structure of this formula, so none was compared.", "The gap in r²SCAN+rVV10 is typically 20 to 30% too narrow, by our tests."], "values": {"formation_energy_eV_per_atom": -0.419, "energy_above_hull_meV_per_atom": 5, "cohesive_energy_eV_per_atom": 2.63, "band_gap_eV": 1.17, "gap_is_direct": true, "least_direct_gap_eV": 1.17, "density_g_per_cm3": 4.45, "volume_Å3_per_atom": 31.11, "magnetic_order": "none", "dimensions_of_bonding": 3, "is_polar": true, "nearest_neighbours_Å": {"Cu–As": 2.32, "Rb–Cu": 3.51, "Rb–As": 3.53, "Cs–Cu": 3.58}, "neighbours": {"Cs": "4 Cu (2 at 3.58 and 2 at 3.76 Å), 7 Rb (6 at 3.59 to 3.95 and 1 at 4.46 Å) and 4 As (1 at 3.68, 1 at 3.80 and 2 at 3.81 Å)", "Rb1": "4 As (1 at 3.53, 2 at 3.56 and 1 at 3.58 Å), 3 Cs (1 at 3.59, 1 at 3.95 and 1 at 4.46 Å), 4 Cu (2 at 3.60 and 2 at 4.30 Å) and 4 Rb (2 at 3.86 and 2 at 3.92 Å)", "Rb2": "4 Cu (2 at 3.51 and 2 at 3.78 Å), 5 Rb at 3.56 to 4.43 Å, 4 As (1 at 3.65, 2 at 3.81 and 1 at 3.86 Å) and 2 Cs at 3.80 Å [1 more As at 4.60 Å]", "Rb3": "4 As (2 at 3.53, 1 at 3.57 and 1 at 3.58 Å), 4 Cu (2 at 3.55 and 2 at 4.31 Å), 5 Rb at 3.56 to 4.43 Å and 2 Cs at 3.84 Å", "Cu": "2 As at 2.32 Å (179° apart), 2 Cu at 3.04 and 3.08 Å, 4 Rb at 3.51 to 3.78 Å and 2 Cs at 3.58 and 3.76 Å", "As1 and As2": "2 Cu at 2.32 Å (82 to 83° apart), 6 Rb at 3.53 to 3.86 Å and 2 Cs at 3.68 to 3.81 Å"}, "lowest_mixture_of_other_formulas": [{"formula": "Rb2CuAs", "space_group": "Cmcm", "share_of_atoms": 0.5, "formation_energy_eV_per_atom": -0.414, "structure_is_by_analogy": true}, {"formula": "CsRbCuAs", "space_group": "P2_1/m", "share_of_atoms": 0.5, "formation_energy_eV_per_atom": -0.434, "structure_is_from": "OQMD"}], "energy_above_that_mixture_meV_per_atom": 5}, "structure": {"cell": {"a": 6.258, "b": 6.115, "c": 6.878, "beta": 108.99}, "sites": [["Cs", "1a", 0, 0, 0], ["Rb", "1a", 0.3494, 0, 0.6774], ["Rb", "1b", 0.0812, 0.5, 0.3454], ["Rb", "1b", 0.7392, 0.5, 0.6708], ["Cu", "2c", 0.5464, 0.2516, 0.177], ["As", "1a", 0.7524, 0, 0.4175], ["As", "1b", 0.3351, 0.5, 0.9368]], "relaxed_in": "r²SCAN+rVV10", "before_relaxation": {"source": "a calculated one from the Open Quantum Materials Database", "space_group": "Pm", "cell": {"a": 6.616, "b": 6.381, "c": 6.656, "beta": 109.57}, "sites": [["Cs", "1a", 0, 0, 0], ["Rb", "1a", 0.3386, 0, 0.6673], ["Rb", "1b", 0.0234, 0.5, 0.3537], ["Rb", "1b", 0.6886, 0.5, 0.6849], ["Cu", "2c", 0.5164, 0.2503, 0.1767], ["As", "1a", 0.7346, 0, 0.4092], ["As", "1b", 0.2913, 0.5, 0.9501]]}}, "notes_on_the_results": {"notes": ["DFT reaches this structure both by itself and after a learned potential has taken the relaxation's first steps. No distortion of lower symmetry was looked for, except any that an order of spins or orbitals brings, so the crystal may be unstable against one.", "No moments survive from a start with parallel spins.", "The band gap is direct, at Γ."], "on_the_method": {"known_error": "On compounds with a large volume per atom in our tests, it missed measured formation enthalpies by 0.06 eV per atom and volumes by 1.7% on average. Its competing phases and elements may have used any of our builds. Put on one zero, their energies agreed within 0.13 meV per atom in nine of ten, but about one magnetic run in fifty ended in another state."}}, "run_times": {"relaxation_and_ground_state": ["The learned potential PET-MAD, first guess at the structure, which DFT may not use (8 atoms): 16 s on 4 vCPUs (AMD EPYC).", "r²SCAN+rVV10 single point, 3 runs (8 atoms): from 30 s (36 k-points, spin-polarised) to 33 s (150 k-points) on 4 vCPUs (Intel Xeon), summing to 93 s.", "r²SCAN+rVV10 relaxation, 2 runs (8 atoms): 27 s (3×3×3 k-mesh, 5 steps) and 40 s (36 k-points, 6 steps) on 4 vCPUs (Intel Xeon).", "r²SCAN+rVV10 single point with band energies (8 atoms, 36 k-points, bands at 113 k-points): 10 s on 16 vCPUs (AMD EPYC).", "r²SCAN+rVV10 single point with band energies (8 atoms, 36 k-points, bands at 5 k-points): 21 s on 4 vCPUs (Intel Xeon).", "Together these used 16 vCPU-minutes."]}}